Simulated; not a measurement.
{"formula": "LiBeP", "space_group": "P4/nmm", "property": "point defect", "of": {"defect": "Yb on Li's site"}, "method": {"name": "HSE06 supercell at one k-point, with the atoms held where r²SCAN left them after a search in PBEsol, and corrected for its size", "program": "VASP 6.6.1, with our DFT code for the band gap and the permittivities, and pydefect 0.10.1 for the correction", "known_error": "Levels of a 4f shell weren't checked against measurement, but in r²SCAN Eu's lay 1.1 and 2.9 eV nearer the valence band, in two crystals, than an empirical model of spectra puts them."}, "notes": ["Charges from +2 to −3 were calculated, in a supercell of 60 atoms whose images lie 10.1 Å apart. There, at one mean-value k-point, away from Γ, VASP relaxed 20 defect structures with PBEsol, and then, with r²SCAN, the best at each charge that the defect held. A relaxation stops, often at its first step in the second functional, once it is predicted to gain under 4 meV more in the first or 8 meV in the second, and that gain is counted. One that runs out of steps may have up to 50 meV left. The size correction (after Kumagai and Oba) uses a static permittivity of 10.9 to 16.4 by axis.", "VASP then ran HSE06 on four of the defect's structures and on the perfect cell, with the atoms held. Those are the states that were stable in r²SCAN or might become so, with any other spin that lay lowest in PBEsol but that neither of the two could hold, and the hybrid hasn't tested any other charge. The valence-band top is the perfect cell's highest level, moved by r²SCAN's step from its k-point to the true top, and the gap of 1.8 eV is HSE06's by our DFT code.", "The remaining notes are on the crystal's structure and ground state.", "The gap in r²SCAN is typically 20 to 30% too narrow, by our tests."], "caution": "Some of these results are doubtful; see the notes after them.", "values": {"stable_charges": null, "transition_levels": null}, "structure": {"origin_choice": 2, "cell": {"a": 3.608, "c": 6.003}, "sites": [["Li", "2c", 0.25, 0.25, 0.3535], ["Be", "2a", 0.75, 0.25, 0], ["P", "2c", 0.25, 0.25, 0.783]], "relaxed_in": "r²SCAN", "starting_structure": "a measured one from the Crystallography Open Database"}, "ground_state": {"method": "r²SCAN", "program": "our DFT code", "energy_above_hull_meV_per_atom": 0, "magnetic_order": "none"}, "notes_on_the_results": {"notes": ["Its levels in HSE06 aren't settled, since not every run finished soundly.", "Counting from the valence-band top, the study from r²SCAN's energies, in the same gap, has (+2/+1) at 0.07 eV; (+1/0) shallow, about 0.022 eV from the conduction-band bottom by a hydrogen-like model.", "These further numbers aren't settled. By HSE06's own states, at +1, 0 and −1, the charge is +1 throughout the gap."]}, "run_times": {"this_property": ["Our DFT code, r²SCAN single point (6 atoms, 128 k-points): 7 s on 4 vCPUs (Intel Xeon Platinum 8259CL).", "Our DFT code, HSE06 single point with band energies (6 atoms, 128 k-points, bands at 3 k-points): 17 s on 16 vCPUs (AMD EPYC).", "Our DFT code, r²SCAN single point with band energies (6 atoms, 216 k-points, bands at 4 k-points): 5 s on 4 vCPUs (AMD EPYC).", "Our DFT code, r²SCAN DFPT Γ-point phonons, permittivity and Born charges with their ground state (6 atoms, 192 k-points, 600-point k-mesh for the density and further k-points of its own for the field's response): 35 s on 4 vCPUs (AMD EPYC).", "pydefect, finite-size charge corrections, 26 runs: 2 to 5 s each on 4 vCPUs, summing to 58 s.", "Its runs, timed or not, include those on the perfect crystal, and the semilocal search for the defect's structures."]}}